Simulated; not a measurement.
{"formula": "Cr5Rh", "space_group": "P4/mmm", "property": "magnetic ordering temperature, exchange couplings and magnons", "method": {"name": "r²SCAN linear response, with a classical Monte Carlo", "program": "The DFT code and UppASD 6.0.2"}, "notes": ["The spins are turned slightly, with all the electrons free to relax, and the energy is mapped on E = −Σ J e·e over pairs of unit vectors, so a positive J favours parallel spins.", "In a ferrimagnet the Curie–Weiss temperature describes only the susceptibility far above the transition, and says little about the transition itself.", "The Curie–Weiss temperature is much rougher than an ordering temperature, and can have the wrong sign where couplings compete.", "A coupling's neighbours are the number of such pairs that an atom of its first site has, on average.", "An element's sites are numbered as they come in the structure.", "The remaining notes are on the crystal's structure and ground state.", "r²SCAN puts the magnetic metals Cr, Fe and Co too low in energy beside many of their compounds, so one that has been made can seem unstable, most of all where that element is among its competing phases.", "r²SCAN can give a metal moments that are too large, or that the real one lacks, and can choose the wrong order.", "r²SCAN's large moments on Cr made several metals' volumes over 5% too large in our tests."], "caution": "Some of these results are doubtful; see the notes after them.", "values": {"curie_temperature_K": 2720, "mean_field_temperature_K": 4150, "curie_weiss_temperature_K": -5280, "model_keeps_the_order": true, "magnon_bandwidth_meV": 931, "mean_spins_with_what_they_induce_μB": {"Cr1": 2.6, "Cr2": 2.9, "Cr3": 2.61}, "chief_couplings": [{"pair": "Cr2–Cr3", "distance_Å": 2.54, "neighbours": 4, "spins": "opposed", "J_meV": -174.9}, {"pair": "Cr2–Cr3", "distance_Å": 5.07, "neighbours": 4, "spins": "opposed", "J_meV": -7.1}, {"pair": "Cr1–Cr3", "distance_Å": 2.57, "neighbours": 8, "spins": "opposed", "J_meV": -173.0}, {"pair": "Cr1–Cr2", "distance_Å": 2.92, "neighbours": 2, "spins": "parallel", "J_meV": -31.0}, {"pair": "Cr1–Cr2", "distance_Å": 4.16, "neighbours": 8, "spins": "parallel", "J_meV": -7.1}, {"pair": "Cr1–Cr1", "distance_Å": 2.97, "neighbours": 4, "spins": "parallel", "J_meV": -15.3}, {"pair": "Cr2–Cr2", "distance_Å": 2.97, "neighbours": 4, "spins": "parallel", "J_meV": 4.6}, {"pair": "Cr2–Cr2", "distance_Å": 3.18, "neighbours": 1, "spins": "parallel", "J_meV": 46.9}, {"pair": "Cr3–Cr3", "distance_Å": 2.97, "neighbours": 4, "spins": "parallel", "J_meV": -29.6}, {"pair": "Cr3–Cr3", "distance_Å": 2.97, "neighbours": 1, "spins": "parallel", "J_meV": -21.0}, {"pair": "Cr3–Cr3", "distance_Å": 4.2, "neighbours": 8, "spins": "parallel", "J_meV": -11.0}]}, "structure": {"cell": {"a": 2.967, "c": 9.015}, "sites": [["Cr", "1a", 0, 0, 0], ["Cr", "2g", 0, 0, 0.3234], ["Cr", "2h", 0.5, 0.5, 0.1645], ["Rh", "1d", 0.5, 0.5, 0.5]], "relaxed_in": "r²SCAN", "starting_structure": "a calculated one from the Alexandria database"}, "ground_state": {"method": "r²SCAN", "program": "dft", "energy_above_hull_meV_per_atom": 79, "magnetic_order": "ferrimagnetic"}, "notes_on_the_results": {"notes": ["Its ordering temperature is far above any that has been measured, so it is probably much too high.", "In this calculation it is a metal. The moment on Rh (0.35 μB) counts as induced, and not as a spin. Induced moments are by Hirshfeld's partitioning.", "All of one atom's couplings add up to: Cr1 +1210, Cr2 +660, Cr3 +1250 meV. In such a sum each counts as positive where it favours this order. The model fades them out between 12 and 24 Å, and each sum is of the faded ones, though the chief couplings are given whole. In the model, parallel spins lie 1210 meV per spin above this order, with the structure held.", "In the model this order is stable against every small turn, so no spiral, canting or other order lies lower.", "The magnons are from linear spin-wave theory without anisotropy, and the stiffness D of ħω = Dq² is 2030 meV Å². That is an exchange stiffness A of 32 pJ/m. But the long waves depend too much on distant couplings for that to be given as a value. The higher magnons would be broadened by the electrons' spin flips.", "The response is on a k-mesh of 1,152 points, with a smearing of 0.1 eV.", "A metal's distant couplings converge slowly. In our test on 142 metals of up to 16 atoms, by the force theorem, a k-mesh 1.5 times as fine, with the couplings faded out by 36 Å, changed the mean-field temperature by a median 1%. It changed those stiffnesses and magnon speeds that we would give as values by a median 3%, and one in ten by over 14%, and it reversed the order's stability against small turns in 9 of the metals."]}, "run_times": {"this_property": ["r²SCAN single point (6 atoms, 243 k-points, spin-polarised, light settings): 6 s on 4 vCPUs (Intel Xeon).", "r²SCAN single point with exchange couplings (6 atoms, 1,152 k-points, spin-polarised): 21 min on 4 vCPUs (Intel Xeon).", "UppASD, classical Heisenberg Monte Carlo temperature scan with the model's ground state and spin waves (5 spins and 9,149 couplings per cell, supercells of some thousands of spins): 15 min on 4 vCPUs (AMD EPYC).", "Together these used 2.4 vCPU-hours."]}}